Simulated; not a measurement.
{"formula": "Bi4SnS7", "space_group": "P2_1/m", "property": "electric field gradients and quadrupole couplings", "method": {"name": "r²SCAN+rVV10", "program": "dft", "known_error": "In our tests on 74 crystals, 83 quadrupole couplings of various elements lay typically 10% from the measured ones, and within 25% four times in five, though small ones can be far off."}, "notes": ["The gradients are for atoms at rest. Vzz is the tensor's principal value of largest size. A coupling is the size of eQVzz/h, for the isotope's tabulated quadrupole moment Q (Stone, IAEA, INDC(NDS)-0833, 2021, and for Bi arXiv:2503.19488). A site's number counts its element's sites in the structure's order. The gradients are calculated with harder PAW data than usual, which can change the gradients at elements other than Bi by about a tenth.", "Spin–orbit coupling is left out, which can move the gradients at and beside Bi and Sn. In our tests it moved some heavy elements' by next to nothing, and Bi's in Bi₂Se₃ by over half.", "The remaining notes are on the crystal's structure and ground state.", "The ground state's two gaps alone don't show whether spin–orbit coupling has inverted the bands.", "Without spin–orbit coupling, the gap in r²SCAN+rVV10 of a compound of Pb, Bi or Po can be far wider than the real one, as it is in PbTe and Bi₂Te₃.", "With spin–orbit coupling a gap in r²SCAN+rVV10 is usually too narrow, unless the bands are inverted, so it needn't be nearer the real one than the gap without."], "values": {"sites": {"Bi1": {"Vzz_1e21_V_per_m2": -42.0, "asymmetry": 0.18, "Vzz_axis": "at 24° to its shortest bond (to S)", "isotope": "209Bi", "quadrupole_coupling_size_MHz": 429, "highest_NQR_line_MHz": 71.3}, "Bi2": {"Vzz_1e21_V_per_m2": 12.9, "asymmetry": 0.79, "Vzz_axis": "at 66° to its shortest bond (to S)", "isotope": "209Bi", "quadrupole_coupling_size_MHz": 132, "highest_NQR_line_MHz": 20.8}, "Bi3": {"Vzz_1e21_V_per_m2": -16.1, "asymmetry": 0.34, "Vzz_axis": "towards a neighbouring S", "isotope": "209Bi", "quadrupole_coupling_size_MHz": 165, "highest_NQR_line_MHz": 27.2}, "Bi4": {"Vzz_1e21_V_per_m2": -29.1, "asymmetry": 0.1, "Vzz_axis": "at 20° to its shortest bond (to S)", "isotope": "209Bi", "quadrupole_coupling_size_MHz": 297, "highest_NQR_line_MHz": 49.4}, "Sn": {"Vzz_1e21_V_per_m2": -8.63, "asymmetry": 0.33}, "S1": {"Vzz_1e21_V_per_m2": -10.6, "asymmetry": 0.41, "isotope": "33S", "quadrupole_coupling_size_MHz": 17.9, "highest_NQR_line_MHz": 9.19}, "S2": {"Vzz_1e21_V_per_m2": 8.31, "asymmetry": 0.25, "isotope": "33S", "quadrupole_coupling_size_MHz": 13.9, "highest_NQR_line_MHz": 7.05}, "S3": {"Vzz_1e21_V_per_m2": -2.91, "asymmetry": 0.11, "isotope": "33S", "quadrupole_coupling_size_MHz": 4.88, "highest_NQR_line_MHz": 2.45}, "S4": {"Vzz_1e21_V_per_m2": -9.21, "asymmetry": 0.32, "isotope": "33S", "quadrupole_coupling_size_MHz": 15.5, "highest_NQR_line_MHz": 7.86}, "S5": {"Vzz_1e21_V_per_m2": 2.67, "asymmetry": 0.39, "isotope": "33S", "quadrupole_coupling_size_MHz": 4.48, "highest_NQR_line_MHz": 2.3}, "S6": {"Vzz_1e21_V_per_m2": -3.33, "asymmetry": 0.71, "isotope": "33S", "quadrupole_coupling_size_MHz": 5.59, "highest_NQR_line_MHz": 3.02}, "S7": {"Vzz_1e21_V_per_m2": 5.9, "asymmetry": 0.63, "isotope": "33S", "quadrupole_coupling_size_MHz": 9.91, "highest_NQR_line_MHz": 5.27}}}, "structure": {"cell": {"a": 11.091, "b": 4.001, "c": 14.211, "beta": 104.75}, "sites": [["Bi", "2e", 0.0599, 0.25, 0.1145], ["Bi", "2e", 0.3306, 0.25, 0.5128], ["Bi", "2e", 0.3381, 0.25, 0.9486], ["Bi", "2e", 0.921, 0.25, 0.3683], ["Sn", "2e", 0.6111, 0.25, 0.7754], ["S", "2e", 0.0547, 0.25, 0.8218], ["S", "2e", 0.2396, 0.25, 0.2657], ["S", "2e", 0.252, 0.25, 0.6781], ["S", "2e", 0.5255, 0.25, 0.3992], ["S", "2e", 0.5179, 0.25, 0.1122], ["S", "2e", 0.7676, 0.25, 0.9565], ["S", "2e", 0.8853, 0.25, 0.5415]], "relaxed_in": "r²SCAN+rVV10", "starting_structure": "a guess, made by putting other elements into another crystal's structure, and relaxing or resizing it with learned potentials"}, "ground_state": {"method": "r²SCAN+rVV10", "program": "dft", "energy_above_hull_meV_per_atom": 26, "magnetic_order": "none"}, "notes_on_the_results": {"notes": ["By Löwdin's projections, Bi1's p orbital along the axis of Vzz holds 0.85 electrons, and the two across it 0.73 each on average; Bi3's p orbital along the axis of Vzz holds 0.75 electrons, and the two across it 0.71 each on average; Bi4's p orbital along the axis of Vzz holds 0.79 electrons, and the two across it 0.71 each on average. These counts move charge from anions to cations, so they compare only between sites with like neighbours, and to about 0.03 electron. In our tests an imbalance of under 0.2 electron followed the gradient poorly."]}, "run_times": {"this_property": ["r²SCAN+rVV10 single point with electric field gradients (24 atoms, 72 k-points, 800 eV cutoff): 48 s on 16 vCPUs (AMD EPYC).", "r²SCAN+rVV10 single point (24 atoms, 72 k-points): 27 s on 16 vCPUs (AMD EPYC).", "Together these used 20 vCPU-minutes."]}}